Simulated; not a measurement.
{"formula": "La2GeS5", "space_group": "P2_1/c", "property": "band gap under pressure", "method": {"name": "r²SCAN+rVV10, from cells of slightly less and more volume with the shape and atoms relaxed, at 0 K", "program": "dft", "known_error": "In our tests of r²SCAN on nine mostly stiff crystals without moments, the gap's dE/d ln V was on average 1.0 eV from the measured one and its dE/dP 7 meV per GPa, though a soft crystal's error per GPa can be many times that."}, "notes": ["The remaining notes are on the crystal's structure and ground state.", "A crystal with this formula and space group has been made, but this one began from another, predicted structure, and needn't have the same arrangement of atoms.", "The gap in r²SCAN+rVV10 is typically 20 to 30% too narrow, by our tests."], "caution": "Some of these results are doubtful; see the notes after them.", "structure": {"cell": {"a": 11.561, "b": 8.664, "c": 8.617, "beta": 108.38}, "sites": [["La", "4e", 0.0271, 0.127, 0.2329], ["La", "4e", 0.3736, 0.1352, 0.0502], ["Ge", "4e", 0.3062, 0.5854, 0.0271], ["S", "4e", 0.111, 0.616, 1.0038], ["S", "4e", 0.111, 0.119, 0.944], ["S", "4e", 0.2921, 0.0947, 0.3333], ["S", "4e", 0.3707, 0.7021, 0.4476], ["S", "4e", 0.4206, 0.0593, 0.7327]], "relaxed_in": "r²SCAN+rVV10", "starting_structure": "a calculated one from the Alexandria database"}, "values": {"gap_slope_with_pressure_meV_per_GPa": 37.2, "gap_slope_with_log_volume_eV": -2.24, "least_direct_gap_slope_with_log_volume_eV": -0.79, "hydrostatic_bulk_modulus_GPa": 60.2}, "ground_state": {"method": "r²SCAN+rVV10", "program": "dft", "energy_above_hull_meV_per_atom": 64, "band_gap_eV": 2.38, "magnetic_order": "none"}, "notes_on_the_results": {"notes": ["With 2% less and more volume (steps of 0.02 in ln V), and the shape and atoms relaxed, the pressure changes by +1.25 and −1.15 GPa, which is a bulk modulus of 60.2 GPa. Each 1% of volume changes a by 0.38%, b by 0.27% and c by 0.34%, and the angles too.", "The r²SCAN+rVV10 gap changes by +42 meV when squeezed and by −48 meV when stretched, so dE/d ln V is −2.24 eV and dE/dP is 37.2 meV per GPa.", "The least direct gap changes by +14 meV when squeezed and by −18 meV when stretched, so its dE/d ln V is −0.79 eV and its dE/dP is 13.2 meV per GPa.", "A slope of under 1 eV in the volume is within the method's error, so even its sign is unsure.", "The remaining notes are on the crystal's structure and ground state.", "The crystal lies 64 meV per atom above another structure of this formula, a measured one (COD 2107098) in space group P2_1/c too but with its atoms arranged differently."]}, "run_times": {"this_property": ["r²SCAN+rVV10 relaxation in a fixed cell, 9 runs (32 atoms, 54 k-points): from 49 s (3 steps) to 2.0 min (5 steps) on 16 vCPUs (Intel Xeon), summing to 12 min.", "r²SCAN+rVV10 single point with band energies, 3 runs (32 atoms, bands at 25 k-points): from 22 s (18 k-points) to 51 s (12 k-points) on 16 vCPUs (Intel Xeon), summing to 1.8 min.", "Together these used 3.8 vCPU-hours."]}}